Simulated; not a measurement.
{"formula": "TiNbSe4", "space_group": "P2/m", "property": "relaxed structure and formation energy", "method": {"name": "r²SCAN+rVV10", "program": "dft", "known_error": "On layered crystals in our tests, it missed measured formation enthalpies by 0.08 eV per atom and volumes by 1.9% on average. Its competing phases and elements may have used any of our builds. Put on one zero, their energies agreed within 0.13 meV per atom in nine of ten, but about one magnetic run in fifty ended in another state."}, "notes": ["A learned potential took the relaxation's first steps, and DFT finished it. No distortion of lower symmetry was looked for, except any that an order of spins or orbitals brings, so the crystal may be unstable against one.", "The hull is built from a list of measured and predicted phases of these elements, in the same method. Most of those were relaxed by a learned potential and then loosely by DFT, which in a few left the potential's cell as it was.", "In our tests the cohesive energies of 22 transition metals missed by 0.4 eV per atom on average, and a compound carries its elements' errors in proportion.", "The states at the Fermi level are averaged over about 0.1 eV.", "A label such as Se1 counts that element's sites, in the structure's order.", "The formation energy is relative to ω-Ti (lower in r²SCAN+rVV10 than its usual form), bcc Nb and trigonal Se."], "structure": {"cell": {"a": 6.098, "b": 3.511, "c": 6.181, "beta": 89.85}, "sites": [["Ti", "1a", 0, 0, 0], ["Nb", "1e", 0.5, 0.5, 0], ["Se", "2m", 0.3291, 0, 0.7405], ["Se", "2n", 0.1622, 0.5, 0.2535]], "relaxed_in": "r²SCAN+rVV10", "before_relaxation": {"source": "a calculated one from the Alexandria database", "space_group": "P2/m", "cell": {"a": 6.073, "b": 3.507, "c": 6.585, "beta": 90.19}, "sites": [["Ti", "1a", 0, 0, 0], ["Nb", "1e", 0.5, 0.5, 0], ["Se", "2m", 0.3277, 0, 0.7511], ["Se", "2n", 0.162, 0.5, 0.2432]]}}, "values": {"formation_energy_eV_per_atom": -1.128, "energy_above_hull_meV_per_atom": 28, "cohesive_energy_eV_per_atom": 4.88, "band_gap_eV": 0.0, "states_at_fermi_level_per_eV_per_atom": 0.42, "unenhanced_sommerfeld_coefficient_mJ_per_K2_per_mol_of_atoms": 0.99, "density_g_per_cm3": 5.73, "volume_Å3_per_atom": 22.06, "magnetic_order": "none", "dimensions_of_bonding": 2, "is_polar": false, "nearest_neighbours_Å": {"Ti–Se": 2.55, "Nb–Se": 2.58}, "neighbours": {"Ti": "6 Se (4 at 2.55 and 2 at 2.57 Å) [TiSe₆ octahedron, angles 85 to 95°]", "Nb": "6 Se (2 at 2.58 and 4 at 2.60 Å), 2 Nb at 3.51 Å and 4 Ti at 3.52 Å [NbSe₆ octahedron, angles 85 to 95°]", "Se1": "1 Ti at 2.57 Å and 2 Nb at 2.60 Å", "Se2": "2 Ti at 2.55 Å and 1 Nb at 2.58 Å"}, "shortest_distances_of_other_pairs_Å": {"Ti–Ti": 3.51}, "lowest_mixture_of_other_formulas": [{"formula": "NbSe2", "space_group": "P6_3/mmc", "share_of_atoms": 0.5, "formation_energy_eV_per_atom": -1.009, "structure_is_from": "the Materials Project"}, {"formula": "TiSe2", "space_group": "P-3m1", "share_of_atoms": 0.5, "formation_energy_eV_per_atom": -1.304, "structure_is_from": "the Materials Project"}], "energy_above_that_mixture_meV_per_atom": 28}, "notes_on_the_results": {"notes": ["Through its 6 Se, Ti shares edges with 2 Ti and 4 Nb. Through its 6 Se, Nb shares edges with 4 Ti and 2 Nb.", "The strongest bonds, judged by their lengths, form layers, and the shortest contact between those is Se–Se at 3.63 Å.", "Another structure of this formula, one built by analogy in space group C2/m, is level with the crystal, and has nearly the same volume.", "No lower state came from starting with parallel or opposed spins. The first, coarse run had moments, which died in the relaxation."]}, "run_times": {"relaxation_and_ground_state": ["The learned potential PET-MAD, first guess at the structure, which DFT may not use (6 atoms): 19 s on 4 vCPUs (AMD EPYC).", "r²SCAN+rVV10 single point, 7 runs (6 atoms): from 6 s (240 k-points, light settings) to 17 s (224 k-points, spin-polarised, light settings) on 4 vCPUs (AMD EPYC), summing to 77 s.", "r²SCAN+rVV10 single point, 4 runs (12 atoms, spin-polarised, light settings): from 10 s (112 k-points) to 29 s (120 k-points) on 16 vCPUs, summing to 74 s.", "r²SCAN+rVV10 relaxation, 3 runs (6 atoms): from 17 s (640 k-points, 6 steps) to 29 s (252 k-points, spin-polarised, 8 steps) on 16 vCPUs (AMD EPYC), summing to 67 s.", "r²SCAN+rVV10 single point with band energies (6 atoms, 350 k-points, bands at 452 k-points): 11 s on 16 vCPUs (AMD EPYC).", "Together these used 47 vCPU-minutes."]}}